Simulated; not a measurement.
{"material": "amorphous Si₄₆H₃₅N₁₉ at 1.956 g/cm³", "family": "covalent amorphous films", "design": {"base": "Si", "second": "N", "second_percent": 19, "third": "H", "third_percent": 35, "fourth": null, "fourth_percent": 0, "packing": 84}, "nominal_atomic_percent": {"H": 35.0, "N": 19.0, "Si": 46.0}, "method": "One cell of this glass, which learned potentials quenched from the melt and DFT then relaxed. One cell's values scatter about the glass's. Springs hindered gas molecules from forming while it was hot, and where there is Si they also hinder any O from bonding to C or H. The density is an input. So fast a quench leaves far more dangling bonds than a real film has, and the composition may really crystallise or unmix. VASP then calculated the cells in r²SCAN+rVV10 at one k-point, without spin. A cell counts as relaxed if no force is over 0.15 eV/Å. A learned potential proposes how the ions follow a strain or a field, and directions in which it slides are pinned. That can leave one cell's modulus a fifth too high. The moduli are Voigt's averages, an upper bound. Neighbours are counted within 0.4 Å of the sum of their covalent radii but not across four-membered rings, and their means are over the atoms other than hydrogen. The mean bond length averages each kind of bond's median, and leaves out bonds to hydrogen. The formation energy is from the elements' crystals and molecules, whose runs had their own cutoff and k-meshes, with no correction. The electrons' responses are plain r²SCAN's. The spectrum is of independent electrons on a finer mesh, with the empty bands raised by HSE06's shift. The index is at 633 nm, from ε∞ in a finite field, with that spectrum's dispersion. A defect's absorption can pull a cell's index below √ε∞.", "check_against_measurements": {"summary": "Against measurements on deposited films, at their measured densities, this method's mean error, and its root-mean-square error in a change, were: Young's modulus 15% high and 31% (9 cases, and 4 with no value); index 31% high and 76% (10 cases, and 7 with no value); dielectric constant κ 4% low and 23% (13 cases, and 1 with no value). Over amorphous materials of all sorts, they were 1% high and 2% for 50 bond lengths, and 1% high and 13% for 53 coordination numbers. The index did no better than predicting no change. No formation energy or thermal conductivity was compared.", "properties": {"Young's modulus": {"bar": "missed, with an error in a change of 31%, against a bar of 22% and 143% for predicting no change", "least_change_taken_as_resolved": "37%"}, "dielectric constant κ": {"bar": "missed, with an error in a change of 23%, against a bar of 15% and 40% for predicting no change", "least_change_taken_as_resolved": "27%"}, "mean bond length": {"bar": "missed, with an error in a change of 2.7% among films, against a bar of 2% and 22% for predicting no change", "least_change_taken_as_resolved": "4%"}, "mean coordination number": {"bar": "missed, with an error in a change of 13% (15% among films), against a bar of 10% and 69% for predicting no change", "least_change_taken_as_resolved": "17%"}}, "failed": {"refractive index": "an error in a change of 76%, against a bar of 3.5% and 18% for predicting no change"}}, "atoms_in_the_cell": {"H": 47, "N": 25, "Si": 61}, "density_g_per_cm3": 1.956, "youngs_modulus_gpa": 67.085, "mean_coordination": 3.686, "mean_bond_length_angstrom": 2.017, "formation_energy_ev_per_atom": -0.275, "pressure_gpa": -0.227, "static_dielectric_constant": 7.674, "refractive_index": 2.649, "bulk_modulus_gpa": 41.961, "shear_modulus_gpa": 27.192, "electronic_dielectric_constant": 5.836, "hse06_gap_between_levels_at_gamma_ev": 1.022, "failures": [], "structure_from_the_learned_potential": {"cubic_cell_side_angstrom": 12.146, "positions_angstrom": {"H": [[1.374, 5.74, 6.75], [2.708, 1.706, 1.542], [3.54, 11.816, 7.139], [6.535, 6.617, 4.81], [3.559, 11.245, 3.893], [11.123, 0.938, 3.896], [3.651, 11.987, 9.778], [4.563, 0.17, 1.678], [9.522, 6.657, 4.546], [6.661, 1.203, 0.883], [2.156, 10.626, 8.608], [11.706, 6.558, 5.618], [3.793, 2.222, 10.106], [2.496, 6.05, 4.617], [6.532, 11.15, 7.838], [9.505, 7.193, 6.614], [10.924, 9.86, 10.072], [1.692, 3.94, 4.501], [0.325, 7.906, 9.997], [2.656, 5.549, 0.178], [3.934, 4.189, 3.294], [2.973, 9.441, 6.934], [4.578, 10.468, 8.141], [4.947, 11.676, 11.555], [0.667, 3.269, 0.092], [0.939, 6.894, 2.013], [7.203, 6.69, 6.993], [0.61, 1.016, 11.484], [6.893, 10.81, 2.351], [2.098, 4.395, 2.18], [2.734, 4.29, 9.676], [10.013, 0.309, 5.956], [10.796, 8.774, 7.896], [0.131, 11.815, 9.811], [9.472, 11.018, 0.037], [3.49, 1.308, 11.959], [6.462, 5.732, 9.089], [4.84, 4.487, 11.999], [8.45, 10.287, 10.383], [1.187, 9.734, 10.215], [7.586, 11.353, 4.976], [9.244, 10.0, 6.115], [7.671, 6.872, 3.112], [6.672, 10.836, 12.039], [10.131, 4.932, 5.999], [10.376, 1.783, 1.377], [6.764, 5.787, 11.32]], "N": [[6.799, 8.935, 5.907], [3.762, 9.347, 10.268], [5.854, 8.599, 3.249], [10.145, 8.716, 1.25], [2.682, 10.937, 0.344], [11.262, 8.372, 3.834], [6.411, 8.729, 10.551], [1.715, 8.501, 4.896], [1.235, 9.49, 2.321], [4.38, 6.764, 10.844], [8.537, 9.25, 3.663], [8.145, 8.634, 8.36], [3.347, 7.617, 2.719], [4.312, 7.684, 5.471], [4.817, 9.081, 0.72], [2.327, 8.125, 0.163], [5.749, 6.457, 1.381], [12.049, 10.683, 0.105], [8.818, 6.111, 0.994], [0.152, 10.827, 4.613], [5.262, 7.847, 8.181], [9.011, 7.785, 10.895], [7.533, 8.705, 0.994], [0.793, 0.108, 2.225], [10.587, 10.83, 2.503]], "Si": [[7.165, 3.03, 10.446], [2.505, 2.812, 9.686], [1.884, 6.784, 7.676], [7.278, 0.297, 7.844], [8.93, 7.784, 0.472], [9.511, 2.584, 0.454], [3.528, 10.654, 9.144], [7.208, 3.809, 7.075], [11.258, 5.268, 10.712], [8.085, 9.854, 5.222], [6.334, 9.413, 12.125], [3.21, 0.473, 4.376], [9.31, 2.042, 10.268], [10.987, 6.733, 4.337], [1.849, 1.416, 2.709], [2.702, 6.695, 11.378], [5.425, 5.845, 11.914], [11.677, 11.839, 3.353], [1.201, 10.872, 1.245], [10.886, 0.361, 7.174], [0.008, 10.53, 10.539], [7.224, 9.385, 2.556], [5.026, 1.745, 5.058], [0.96, 6.579, 9.862], [9.671, 7.806, 7.944], [5.878, 7.941, 4.818], [0.674, 2.414, 11.013], [4.266, 2.809, 7.044], [1.197, 3.684, 3.119], [10.505, 3.673, 5.292], [2.983, 7.429, 4.409], [5.142, 3.893, 4.112], [7.203, 0.982, 5.598], [7.363, 5.947, 2.027], [10.131, 4.894, 0.861], [6.839, 8.058, 7.421], [9.505, 6.451, 9.83], [6.062, 2.173, 8.483], [8.284, 2.977, 5.011], [7.128, 3.793, 2.914], [3.374, 9.433, 11.954], [10.099, 9.212, 2.923], [4.903, 7.883, 2.003], [2.319, 0.239, 6.512], [11.756, 2.617, 7.21], [1.986, 2.316, 7.463], [0.444, 11.012, 6.345], [10.536, 10.375, 0.823], [11.173, 3.22, 9.531], [11.239, 4.691, 3.118], [9.33, 0.121, 8.934], [0.586, 9.302, 3.915], [3.932, 0.021, 0.35], [8.025, 8.919, 10.035], [5.192, 4.8, 6.322], [1.908, 7.982, 1.8], [7.232, 2.58, 0.8], [1.622, 8.91, 6.61], [7.722, 4.945, 9.187], [4.249, 6.886, 7.066], [4.955, 8.117, 9.884]]}}, "structure_relaxed_by_dft": {"cubic_cell_side_angstrom": 12.146, "positions_angstrom": {"H": [[1.33, 5.724, 6.803], [2.734, 1.704, 1.538], [3.557, 11.781, 7.121], [6.477, 6.52, 4.783], [3.625, 11.267, 3.897], [11.113, 0.989, 3.874], [3.527, 11.996, 9.821], [4.603, 0.176, 1.641], [9.577, 6.644, 4.552], [6.705, 1.153, 0.906], [2.179, 10.568, 8.55], [11.813, 6.578, 5.576], [3.798, 2.356, 10.155], [2.446, 6.061, 4.616], [6.565, 11.142, 7.62], [9.495, 7.189, 6.615], [11.015, 9.792, 10.06], [1.721, 3.922, 4.522], [0.303, 7.935, 10.067], [2.65, 5.531, 0.193], [3.954, 4.371, 3.241], [2.967, 9.453, 6.922], [4.623, 10.559, 8.206], [4.952, 11.655, 11.517], [0.571, 3.246, 0.101], [0.921, 6.893, 2.043], [7.19, 6.604, 7.094], [0.502, 0.989, 11.492], [6.886, 10.799, 2.378], [2.17, 4.383, 2.195], [2.55, 4.299, 9.6], [9.998, 0.37, 5.9], [10.799, 8.747, 7.922], [0.181, 11.797, 9.781], [9.487, 11.051, 12.141], [3.488, 1.301, 11.921], [6.425, 5.721, 9.072], [4.822, 4.471, 11.983], [8.413, 10.25, 10.487], [1.271, 9.73, 10.241], [7.619, 11.166, 5.042], [9.326, 9.818, 6.117], [7.672, 6.859, 3.128], [6.655, 10.846, 12.047], [10.281, 5.041, 6.01], [10.423, 1.791, 1.357], [6.758, 5.752, 11.283]], "N": [[6.851, 8.806, 5.906], [3.761, 9.353, 10.278], [5.869, 8.562, 3.252], [10.152, 8.73, 1.224], [2.695, 10.94, 0.353], [11.283, 8.386, 3.82], [6.398, 8.707, 10.563], [1.72, 8.529, 4.887], [1.256, 9.501, 2.317], [4.363, 6.756, 10.847], [8.561, 9.201, 3.655], [8.148, 8.608, 8.378], [3.343, 7.616, 2.721], [4.3, 7.673, 5.475], [4.816, 9.074, 0.726], [2.328, 8.114, 0.168], [5.757, 6.46, 1.354], [12.07, 10.678, 0.096], [8.818, 6.111, 0.989], [0.135, 10.856, 4.595], [5.247, 7.845, 8.189], [9.003, 7.755, 10.884], [7.537, 8.7, 0.995], [0.8, 0.12, 2.222], [10.6, 10.832, 2.48]], "Si": [[7.188, 2.978, 10.426], [2.455, 2.803, 9.71], [1.829, 6.815, 7.689], [7.339, 0.244, 7.882], [8.938, 7.785, 0.462], [9.538, 2.55, 0.414], [3.515, 10.664, 9.168], [7.179, 3.914, 7.006], [11.246, 5.255, 10.702], [8.129, 9.779, 5.249], [6.334, 9.416, 12.131], [3.222, 0.48, 4.38], [9.327, 1.992, 10.227], [11.043, 6.748, 4.325], [1.868, 1.419, 2.699], [2.69, 6.676, 11.386], [5.416, 5.826, 11.899], [11.661, 11.871, 3.338], [1.21, 10.879, 1.246], [10.824, 0.395, 7.154], [0.069, 10.516, 10.532], [7.239, 9.371, 2.569], [4.953, 1.858, 5.069], [0.93, 6.603, 9.892], [9.668, 7.786, 7.953], [5.882, 7.88, 4.815], [0.613, 2.386, 11.021], [4.188, 2.832, 7.076], [1.244, 3.681, 3.126], [10.572, 3.765, 5.286], [2.968, 7.429, 4.409], [5.095, 3.988, 4.11], [7.118, 1.467, 5.91], [7.364, 5.958, 2.019], [10.12, 4.877, 0.852], [6.85, 8.004, 7.444], [9.475, 6.417, 9.824], [6.041, 2.121, 8.453], [8.332, 3.173, 4.949], [7.089, 3.821, 2.895], [3.373, 9.427, 11.967], [10.108, 9.211, 2.909], [4.899, 7.873, 2.003], [2.317, 0.194, 6.515], [11.756, 2.629, 7.172], [1.955, 2.256, 7.487], [0.399, 11.034, 6.334], [10.538, 10.394, 0.795], [11.15, 3.223, 9.49], [11.301, 4.719, 3.09], [9.375, 12.127, 8.977], [0.59, 9.334, 3.905], [3.948, 0.019, 0.322], [8.014, 8.908, 10.052], [5.103, 4.819, 6.351], [1.899, 7.978, 1.802], [7.252, 2.541, 0.809], [1.61, 8.94, 6.6], [7.676, 4.917, 9.203], [4.208, 6.907, 7.086], [4.943, 8.115, 9.893]]}}, "run_times": ["melt and quenches on learned NEPs in LAMMPS, and an anneal on PET-MAD-S 1.6, 6 runs (130 to 133 atoms): 3,449 to 21,379 s each on 4 vCPUs (AMD EPYC, Intel Xeon).", "r²SCAN+rVV10 relaxation in VASP, 6 runs (130 to 133 atoms): 388 to 1,487 s each on 16 vCPUs (AMD EPYC, Intel Xeon).", "r²SCAN response to a field in VASP, 4 runs (130 to 133 atoms): 673 to 2,766 s each on 16 vCPUs (AMD EPYC, Intel Xeon).", "r²SCAN response to a field in VASP (again, by damped steps, as the Born charges had missed their sum rule) (133 atoms): 8,099 s on 16 vCPUs (AMD EPYC).", "r²SCAN+rVV10 force constants in VASP, 4 runs (130 to 133 atoms): 930 to 1,354 s each on 16 vCPUs (AMD EPYC).", "r²SCAN+rVV10 elastic constants in VASP, 6 runs (130 to 133 atoms): 960 to 1,880 s each on 16 vCPUs (AMD EPYC, Intel Xeon).", "HSE06 levels in VASP, 4 runs (130 to 133 atoms): 108 to 184 s each on 16 vCPUs (AMD EPYC, Intel Xeon).", "r²SCAN optical spectrum in VASP, 4 runs (130 to 133 atoms): 377 to 761 s each on 16 vCPUs (AMD EPYC, Intel Xeon)."]}